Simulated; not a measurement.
{"formula": "CaNi2Ge", "space_group": "Pmmn", "property": "Bader charges", "method": {"name": "r²SCAN, with Bader's analysis of the density", "program": "our DFT code", "known_error": "In our tests on over 100 crystals, our DFT code's and VASP's mean charges of an element differed by 0.01 e in the median, and by about 0.3 e at most, in perchlorates, where our DFT code's match a calculation with all the electrons."}, "notes": ["A Bader charge is not an oxidation state: in a salt it's usually smaller, and in an alloy it also counts how the atoms share the space.", "Our own script averages the atoms' charges, and gives any maximum of the density on a bond between two like atoms of a non-metal or metalloid to those atoms.", "Electrons between the atoms, as in an electride, count as an atom's unless the density has a maximum there."], "caution": "The crystal's structure or ground state is in some doubt; see the notes after the results.", "structure": {"origin_choice": 2, "cell": {"a": 4.051, "b": 6.479, "c": 5.321}, "sites": [["Ca", "2a", 0.25, 0.25, 0.1258], ["Ni", "4e", 0.25, 0.0615, 0.6097], ["Ge", "2b", 0.25, 0.75, 0.3756]], "relaxed_in": "r²SCAN", "starting_structure": "a calculated one from the Alexandria database"}, "values": {"mean_charges_e": {"Ca": 1.4, "Ni": -0.49, "Ge": -0.43}, "mean_basin_volumes_Å3": {"Ca": 14.6, "Ni": 17.1, "Ge": 21.1}}, "ground_state": {"method": "r²SCAN", "program": "our DFT code", "energy_above_hull_meV_per_atom": 8, "magnetic_order": "none"}, "notes_on_the_results": {"notes": ["The remaining notes are on the crystal's structure and ground state.", "Another structure of this formula, one built by analogy with a form of CaNi₂Si, in space group P6_3/mmc, lies 7 meV per atom below the crystal."]}, "run_times": {"this_property": ["Our DFT code, r²SCAN single point with Bader charges (8 atoms, 630 k-points): 39 s on 4 vCPUs (AMD EPYC)."]}}